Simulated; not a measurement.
{"formula": "Ca3Ni2Ga4", "space_group": "C2/m", "property": "Bader charges", "method": {"name": "r²SCAN, with Bader's analysis of the density", "program": "our DFT code", "known_error": "In our tests on over 100 crystals, our DFT code's and VASP's mean charges of an element differed by 0.01 e in the median, and by about 0.3 e at most, in perchlorates, where our DFT code's match a calculation with all the electrons."}, "notes": ["Sites are numbered by element in the order of the structure's list, and are given only where an element's atoms differ by 0.05 e or more.", "A Bader charge is not an oxidation state: in a salt it's usually smaller, and in an alloy it also counts how the atoms share the space.", "Our own script averages the atoms' charges, and gives any maximum of the density on a bond between two like atoms of a non-metal or metalloid to those atoms.", "Electrons between the atoms, as in an electride, count as an atom's unless the density has a maximum there."], "values": {"mean_charges_e": {"Ca": 1.35, "Ni": -0.82, "Ga": -0.6}, "charges_of_unlike_sites_e": {"Ga1": -0.75, "Ga2": -0.45}, "mean_basin_volumes_Å3": {"Ca": 15.0, "Ni": 21.2, "Ga": 23.6}}, "structure": {"cell": {"a": 10.805, "b": 4.16, "c": 8.449, "beta": 106.82}, "sites": [["Ca", "2a", 0, 0, 0], ["Ca", "4i", 0.3812, 0, 0.6235], ["Ni", "4i", 0.3137, 0, 0.2264], ["Ga", "4i", 0.0959, 0, 0.6462], ["Ga", "4i", 0.2827, 0, 0.9276]], "relaxed_in": "r²SCAN", "starting_structure": "a calculated one from the Alexandria database"}, "ground_state": {"method": "r²SCAN", "program": "our DFT code", "energy_above_hull_meV_per_atom": 69, "magnetic_order": "none"}, "notes_on_the_results": {"notes": ["The remaining notes are on the crystal's structure and ground state.", "Another structure of this formula, one from Alexandria in space group C2/m too but with its atoms arranged differently, lies 20 meV per atom below the crystal."]}, "run_times": {"this_property": ["Our DFT code, r²SCAN single point with Bader charges (9 atoms, 480 k-points): 28 s on 16 vCPUs (Intel Xeon)."]}}